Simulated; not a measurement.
{"formula": "Ta2WBe2", "space_group": "P4/mbm", "property": "electric field gradients and quadrupole couplings", "method": {"name": "r²SCAN", "program": "dft", "known_error": "In our tests on 74 crystals, 83 quadrupole couplings of various elements lay typically 10% from the measured ones, and within 25% four times in five, though small ones can be far off."}, "notes": ["The gradients are for atoms at rest. Vzz is the tensor's principal value of largest size. A coupling is the size of eQVzz/h, for the isotope's tabulated quadrupole moment Q (Stone, IAEA, INDC(NDS)-0833, 2021).", "Spin–orbit coupling is left out, which can move the gradients at and beside Ta and W. In our tests it moved some heavy elements' by next to nothing, and Bi's in Bi₂Se₃ by over half.", "We haven't compared a gradient at W with measurement, so the known error doesn't cover it."], "caution": "Some of these results are doubtful; see the notes after them.", "values": {"sites": {"Ta": {"Vzz_1e21_V_per_m2": -5.6, "asymmetry": 0.03, "isotope": "181Ta", "quadrupole_coupling_size_MHz": 429, "highest_NQR_line_MHz": 92.0}, "W": {"Vzz_1e21_V_per_m2": 19.7, "asymmetry": 0.0}, "Be": {"Vzz_1e21_V_per_m2": 0.18, "asymmetry": 0.29, "Vzz_axis": "along c", "isotope": "9Be", "quadrupole_coupling_size_MHz": 0.232, "highest_NQR_line_MHz": 0.117}}}, "structure": {"cell": {"a": 6.378, "c": 3.308}, "sites": [["Ta", "4g", 0.1799, 0.6799, 0], ["W", "2b", 0, 0, 0.5], ["Be", "4h", 0.3838, 0.8838, 0.5]], "relaxed_in": "r²SCAN", "starting_structure": "a calculated one from the Open Quantum Materials Database"}, "ground_state": {"method": "r²SCAN", "program": "dft", "energy_above_hull_meV_per_atom": 0, "magnetic_order": "none"}, "notes_on_the_results": {"notes": ["At Ta and W, a coarser mesh of k-points may change the gradient by up to a quarter, or by 0.04 × 10²¹ V/m² where it is small."]}, "run_times": {"this_property": ["r²SCAN single point with electric field gradients (10 atoms, 2,754 k-points): 10 s on 16 vCPUs (Intel Xeon).", "r²SCAN single point with electric field gradients (10 atoms, 1,300 k-points): 32 s on 4 vCPUs (Intel Xeon).", "Together these used 4.8 vCPU-minutes."]}}